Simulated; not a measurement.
{"formula": "Tl3Bi2InSe6", "space_group": "C2/m", "property": "Bader charges", "method": {"name": "r²SCAN+rVV10, with Bader's analysis of the density", "program": "our DFT code", "known_error": "In our tests on over 100 crystals, our DFT code's and VASP's mean charges of an element differed by 0.01 e in the median, and by about 0.3 e at most, in perchlorates, where our DFT code's match a calculation with all the electrons."}, "notes": ["A Bader charge is not an oxidation state: in a salt it's usually smaller, and in an alloy it also counts how the atoms share the space.", "Our own script averages the atoms' charges, and gives any maximum of the density on a bond between two like atoms of a non-metal or metalloid to those atoms.", "The values leave out spin–orbit coupling.", "The remaining notes are on the crystal's structure and ground state.", "The ground state's two gaps alone don't show whether spin–orbit coupling has inverted the bands.", "Without spin–orbit coupling, the gap in r²SCAN+rVV10 of a compound of Pb, Bi or Po can be far wider than the real one, as it is in PbTe and Bi₂Te₃.", "With spin–orbit coupling a gap in r²SCAN+rVV10 is usually too narrow, unless the bands are inverted, so it needn't be nearer the real one than the gap without."], "values": {"mean_charges_e": {"Tl": 0.55, "Bi": 1.14, "In": 1.23, "Se": -0.86}, "mean_basin_volumes_Å3": {"Tl": 30.3, "Bi": 23.9, "In": 17.3, "Se": 31.1}}, "structure": {"cell": {"a": 7.237, "b": 12.5, "c": 7.952, "beta": 107.64}, "sites": [["Tl", "2a", 0, 0, 0], ["Tl", "4g", 0, 0.3285, 0], ["Bi", "4h", 0, 0.1661, 0.5], ["In", "2d", 0, 0.5, 0.5], ["Se", "4i", 0.2555, 0, 0.7164], ["Se", "8j", 0.2276, 0.3419, 0.7096]], "relaxed_in": "r²SCAN+rVV10", "starting_structure": "a calculated one from the Alexandria database"}, "ground_state": {"method": "r²SCAN+rVV10", "program": "our DFT code", "energy_above_hull_meV_per_atom": 10, "magnetic_order": "none"}, "run_times": {"this_property": ["Our DFT code, r²SCAN+rVV10 single point with Bader charges (12 atoms, 5×5×5 k-mesh): 11 s on 16 vCPUs (Intel Xeon)."]}}